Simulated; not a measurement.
{"formula": "CaAgP", "space_group": "Pnma", "property": "band gap", "method": {"name": "HSE06, without phonons or spin–orbit coupling, but for the values that name the coupling", "program": "dft", "known_error": "In our tests on 80 compounds of Cu or Ag, HSE06 missed the measured gap by 0.35 eV on average, and was usually too narrow."}, "values": {"band_gap_eV": 0.88, "gap_type": "direct", "valence_top_at": "Γ", "conduction_bottom_at": "Γ", "least_direct_gap_eV": 0.88, "band_gap_with_spin_orbit_eV": 0.87}, "structure": {"cell": {"a": 7.143, "b": 4.18, "c": 8.02}, "sites": [["Ca", "4c", 0.0313, 0.25, 0.1828], ["Ag", "4c", 0.141, 0.25, 0.5596], ["P", "4c", 0.2527, 0.25, 0.8759]], "relaxed_in": "r²SCAN", "starting_structure": "a calculated one from the Open Quantum Materials Database"}, "ground_state": {"method": "r²SCAN", "program": "dft", "energy_above_hull_meV_per_atom": 12, "band_gap_eV": 0.58, "magnetic_order": "none"}, "notes_on_the_results": {"notes": ["The gap with spin–orbit coupling is HSE06's, less the 0.01 eV that the coupling takes from the gap in r²SCAN on this structure.", "The remaining notes are on the crystal's structure and ground state.", "The crystal lies 12 meV per atom above another structure of this formula, a measured one (COD 7209300) in space group P-62m."]}, "run_times": {"this_property": ["HSE06 single point with band energies (12 atoms, 72 k-points, bands at 5 k-points): 25 s on 16 vCPUs (AMD EPYC).", "r²SCAN+SOC single point with band energies (12 atoms, 60 k-points, with a search for the band edges over many further k-points): 12 s on 16 vCPUs (AMD EPYC).", "Together these used 9.9 vCPU-minutes.", "Of these, the runs added for a study of the band edges with spin–orbit coupling (methods run: r²SCAN+SOC) used 3.2 vCPU-minutes.", "A calculation may also rest on runs that weren't added for it."]}}